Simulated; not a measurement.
{"formula": "Sc2W4Zn3C3", "space_group": "C2/c", "property": "plasma frequency and Fermi velocity", "method": {"name": "r²SCAN", "program": "The DFT code and BoltzTraP2 26.3.1", "known_error": "In our tests on 28 metals, its plasma frequencies missed the measured ones by 13% in the median and were mostly too high, most of all in the magnets Fe and FeSn, at 1.7 and 2.6 times the measured."}, "notes": ["BoltzTraP2 interpolated the bands from 3589 irreducible k-points. The sums over the Fermi surface are at 300 K, without spin–orbit coupling. The plasma frequency is Drude's, unscreened. All electrons are taken to have one mean free path λ, which isn't calculated. Correlations that make electrons heavier are left out."], "structure": {"cell": {"a": 9.232, "b": 5.337, "c": 13.885, "beta": 103.58}, "sites": [["Sc", "8f", 0.0419, 0.0803, 0.8909], ["W", "8f", 0.1115, 0.4055, 0.0812], ["W", "8f", 0.2272, 0.4218, 0.4189], ["Zn", "4e", 0, 0.4317, 0.25], ["Zn", "8f", 0.2428, 0.1555, 0.2519], ["C", "4c", 0.25, 0.25, 0], ["C", "8f", 0.0842, 0.2523, 0.5001]], "relaxed_in": "r²SCAN", "starting_structure": "a calculated one from the Open Quantum Materials Database"}, "values": {"plasma_frequency_eV": 2.6, "rms_fermi_velocity_1e5_m_per_s": 2.92, "resistivity_times_mean_free_path_1e-16_ohm_m2": 23.2, "lowest_plasma_frequency_eV": 1.94, "highest_plasma_frequency_eV": 2.88, "resistivity_times_mean_free_path_along_best_axis_1e-16_ohm_m2": 18.7, "resistivity_times_mean_free_path_along_worst_axis_1e-16_ohm_m2": 39.0}, "ground_state": {"method": "r²SCAN", "program": "dft", "energy_above_hull_meV_per_atom": 27, "magnetic_order": "none"}, "notes_on_the_results": {"notes": ["The plasma frequency is 2.88 eV along b, 2.87 at 6° from a and 1.94 at 6° from the normal to the ab plane, with a root mean square of 2.60. On their own k-mesh, these sums have 0.42 states per eV and atom at the Fermi level.", "The resistivity times λ is 18.7 × 10⁻¹⁶ Ω m² at 5° from a, 19.9 along b and 39.0 at 5° from the normal to the ab plane, with a harmonic mean of 23.2."]}, "run_times": {"this_property": ["r²SCAN single point with band energies, 11 runs (24 atoms, 160 k-points): from 27 s (bands at 70 k-points) to 2.4 min (bands at 1,196 k-points) on 16 vCPUs (AMD EPYC), summing to 15 min.", "BoltzTraP2, band interpolation and Boltzmann transport, 4 runs (24 atoms, 7 bands): from 3 s (70 irreducible k-points) to 8 s (1,214 irreducible k-points) on 4 vCPUs (AMD EPYC), summing to 17 s.", "BoltzTraP2, band interpolation and Boltzmann transport (24 atoms, 7 bands, 3,589 irreducible k-points): 36 s on 32 vCPUs (AMD EPYC).", "Together these used 4.4 vCPU-hours."]}}